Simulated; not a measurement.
{"title": "Diffusion of K through IrO₂, by Ir vacancies", "series": ["Guests in IrO₂, on the Ir site", "K in conducting borides, oxides and phosphides, on a metal's site"], "method": "Plane-wave PAW DFT in our DFT code, in a neutral periodic cell of the ideal crystal, of fixed size, at 0 K, with no zero-point energy or spin–orbit coupling. The learned potentials PET-MAD-S 1.6 and PET-OMat-S 1.0 proposed starting structures, and give none of the values. r²SCAN relaxed them with quicker settings: a 2×2×2 k-mesh, a smearing of 0.2 eV, coarser grids, larger cores for a host's late metals, and plane waves that fade out around 390 eV. r²SCAN's energies are single points at those structures, on a 5×5×5 mesh (interpolated from a coarser one) with that cutoff at 570 eV and a search for lower electronic and magnetic states, and are extrapolated from a smearing of 0.1 eV to none. PBEsol, RPBE and optB86b-vdW gave single points on the coarse mesh, with spin only where r²SCAN has moments and with those structures stretched to each one's own lattice, and take r²SCAN's correction for the mesh.", "search": "As the barrier was high, each potential led a search of its own. In the one that is kept, the potential found 31 forms and tried 257 paths between them. Over both, r²SCAN made 67 relaxations, screened the saddles that could matter by single points, and made 66 climbing-image elastic bands, from bent starts. No saddle's vibrations were calculated. The search allows one vacancy, within 5.7 Å of the guest, and at most one host atom on a wrong site, so it leaves out clusters of vacancies. This is diffusion through the perfect lattice, while in a real film grain boundaries are often much faster.", "definitions": "The migration barrier is the highest saddle of the lowest path found on which the guest can travel without end, over the defect's lowest form. The pair has to travel as a whole, so the vacancy must also get round the guest, or leave it and come back. A binding energy is positive where the two attract. The activation energies are the highest saddle over the lone guest on its site, with and without the cost of making the vacancy, and hold at low temperature while few guests are paired. But where a vacancy costs less than the binding energy, most guests on these sites are paired in equilibrium, so the one with equilibrium vacancies counts from the pair, and equals the migration barrier. Clusters aren't allowed for. A guest that prefers another sort of site has to pay that difference too. A removed host atom goes to a reservoir at either of two limits. Each is where the host meets that pure element (face-centred cubic Ir; O₂ gas) or, if that comes first, where the other element's vacancies cost nothing. Each method has its own limits, which are named as in r²SCAN. These are outer bounds, which ignore antisites, the host's other compounds and any that the guest would form. A relaxation volume is by how much the defect would swell the crystal at a fixed shape (which the bulk modulus also assumes), and directions are on the conventional cell's three axes.", "known_errors": "Against measurements, the main method's activation energies with equilibrium vacancies, taken at a pure element's chemical potential or midway between the two and not at these records' narrower limits, were 51% off on average (2.25 eV, and at worst 101% too high, for Mo in MoSi₂) for 10 cases in TiC, ZrC, NbC, NiAl, MoSi₂, TiSi₂, CoSi₂ and TiN, and 9 were too high. That misses our mark for the values. The other functionals erred alike. The cell's size and the search's limits explain a part. The rest, which wasn't tested, is probably that real samples are off stoichiometry, and diffuse by clusters of defects or along boundaries. So diffusion in a real film may be many decades faster. The barrier wasn't checked apart from the other terms. In tests, a final mesh 1.6 times as dense moved 9 barriers by 0.01 eV on average (0.4% of their size, and 0.03 eV at most), and 21 vacancies' formation energies by 0.03 eV on average (1.4% of their size, and 0.13 eV at most). Cells of twice the size moved 14 barriers by 0.09 eV on average (3.0% of their size, and 0.39 eV at most), and 12 vacancies' formation energies by 0.07 eV on average (2.3% of their size, and 0.29 eV at most). VASP in our DFT code's place moved 7 barriers by 0.01 eV on average (0.3% of their size, and 0.02 eV at most), and 4 vacancies' formation energies by 0.01 eV on average (0.3% of their size, and 0.02 eV at most). The search can miss a lower path or form. Of 53 routes that a test searched again, twice as hard and with other potentials, 4 ended with a saddle or a resting form over 0.1 eV lower, and 2 with one that much higher, by up to 23% of the barrier. Binding energies are less sure in proportion. The denser mesh moved 7 of them by 0.03 eV on average (9% of their size, and 0.06 eV at most), and the larger cells moved 10 by 0.04 eV (10%, and 0.14 eV at most).", "doubts": ["Some of these results are doubtful; see the notes after them."], "host": {"name": "IrO₂", "structure": "rutile", "space_group": "P4_2/mnm (136)", "r²SCAN lattice constants, Å": [4.488, 4.488, 3.161], "r²SCAN bulk modulus, GPa": 305, "supercell": "144 sites, at least 12.69 Å from their images", "formation energy, eV per atom": {"r²SCAN": -0.95, "PBEsol": -0.88, "RPBE": -0.61, "optB86b-vdW": -0.95}, "r²SCAN mean Bader charges, e": {"Ir": 1.86, "O": -0.93}, "r²SCAN chemical potentials, in eV from the pure elements'": {"Ir-rich": {"Ir": 0.0, "O": -1.43}, "O-rich": {"Ir": -2.86, "O": 0.0}}}, "values": {"migration barrier, eV": {"r²SCAN": 4.71, "PBEsol": 4.46, "RPBE": 4.1, "optB86b-vdW": 4.34}, "vacancy's formation energy, eV": {"against pure Ir": {"r²SCAN": 3.88, "PBEsol": 2.99, "RPBE": 2.2, "optB86b-vdW": 3.08}, "Ir-rich": {"r²SCAN": 3.88, "PBEsol": 2.99, "RPBE": 2.2, "optB86b-vdW": 3.08}, "O-rich": {"r²SCAN": 1.02, "PBEsol": 0.34, "RPBE": 0.38, "optB86b-vdW": 0.24}}, "activation energy with equilibrium vacancies, eV": {"Ir-rich": {"r²SCAN": 7.8, "PBEsol": 6.73, "RPBE": 5.76, "optB86b-vdW": 6.68}, "O-rich": {"r²SCAN": 4.94, "PBEsol": 4.46, "RPBE": 4.1, "optB86b-vdW": 4.34}}, "binding energy of the lowest pair, eV": {"r²SCAN": 0.79, "PBEsol": 0.72, "RPBE": 0.54, "optB86b-vdW": 0.74}, "activation energy at a fixed concentration of vacancies, eV": {"r²SCAN": 3.92, "PBEsol": 3.74, "RPBE": 3.56, "optB86b-vdW": 3.6}, "r²SCAN binding energy of a pair 5.49 Å apart, partly with the quicker settings, eV": 0.15, "the path's highest hop that moves the guest": {"in which": "the guest moves 3.04 Å, an atom of Ir moves 2.22 Å and an atom of O moves 1.06 Å", "its top over the lowest pair, eV": {"r²SCAN": 4.71, "PBEsol": 4.43, "RPBE": 4.1, "optB86b-vdW": 4.33}}, "directions": "That barrier is for travel within the (0 0 1) plane or any equivalent. A vacancy that goes further than 5.7 Å from the guest wasn't tried, and might open more directions at that barrier.", "migration barrier in all three dimensions (an upper bound), eV": {"r²SCAN": 4.95, "PBEsol": 4.67, "RPBE": 4.29, "optB86b-vdW": 4.56}, "agreement": "r²SCAN, PBEsol, RPBE and optB86b-vdW put the migration barrier from 4.10 to 4.71 eV, a spread of 13% of r²SCAN's value."}, "rates": {"about": "Each is log₁₀ of a rate in s⁻¹, as ν exp(−E/kT) with that functional's energy. ν is 2.9 THz, the frequency in a sine-shaped well of the limiting hop's r²SCAN height, length and mass. That leaves out the entropy and the number of equivalent hops, which can add two or more decades, and an error of 0.1 eV is 0.75 decades at 400 °C.", "one pair's passages over the highest saddle": {"100 °C": {"r²SCAN": -51.2, "PBEsol": -47.8, "RPBE": -42.9, "optB86b-vdW": -46.2}, "400 °C": {"r²SCAN": -22.8, "PBEsol": -20.9, "RPBE": -18.3, "optB86b-vdW": -20.0}, "800 °C": {"r²SCAN": -9.7, "PBEsol": -8.5, "RPBE": -6.8, "optB86b-vdW": -7.9}}}, "the lowest form, in r²SCAN": {"form": "The guest lies off the sites, 0.76 Å from the nearest. Empty or shared sites: Ir (0.8 Å from the guest), O (1.4 Å from the guest), Ir (2.8 Å from the guest). An atom of O (2.2 Å from the guest) lies off the sites, 1.76 Å from an atom of Ir.", "guest's nearest atoms' distances, Å": {"O": [2.24, 2.24, 2.29, 2.29, 2.53, 2.72, 2.73, 2.73]}, "guest's Bader charge, e": 0.83, "guest's Bader volume, Å³": 13.4, "guest's moment, μB": 0.02, "relaxation volume, Å³": 6.2, "atoms around the guest (x y z from it, Å)": "O -0.58 0.59 2.08; O -0.46 0.47 -2.14; O -0.89 -2.10 -0.23; O 2.10 0.89 -0.23; O 1.39 -1.39 1.59; O 1.38 -1.38 -1.90; O -2.58 0.84 -0.32; O -0.84 2.58 -0.32; Ir 0.49 -0.48 2.98; Ir -1.76 1.76 -1.82; Ir 0.52 -0.52 -3.41"}, "the highest saddle, in r²SCAN": {"on a hop in which": "the guest moves 3.04 Å, an atom of Ir moves 2.22 Å and an atom of O moves 1.06 Å", "guest's nearest atoms' distances, Å": {"O": [2.14, 2.28, 2.31, 2.46, 2.59], "Ir": [2.77]}, "guest's Bader charge, e": 0.8, "guest's Bader volume, Å³": 13.2, "guest's moment, μB": 0.0, "relaxation volume, Å³": 6.1, "atoms around the guest (x y z from it, Å)": "O -0.11 -2.10 -0.39; O 0.53 1.48 1.65; O 0.26 0.87 -2.12; O -2.07 1.23 -0.50; O 2.01 -1.01 1.30; Ir 1.03 2.57 0.10; O 2.49 1.27 -0.34; O -2.43 -1.03 1.18; O 1.97 -1.04 -1.99; Ir -1.11 -2.53 1.21; Ir 1.20 -0.07 2.78; Ir -1.23 2.07 -2.00; O -0.23 -1.53 2.75; O -2.49 -1.09 -1.93; Ir -3.33 -0.17 -0.39; O -0.44 3.27 -0.63; Ir -1.14 -2.55 -1.93"}, "path": {"about": "Energies here are r²SCAN's with the quicker settings, over form A, which is the lowest with the final ones. These hops can be repeated without end, and each round advances the guest by 3.17 Å along [1 1 0] on average.", "forms": {"A": {"energy, eV": 0.0, "form": "The guest lies off the sites, 0.76 Å from the nearest. Empty or shared sites: Ir (0.8 Å from the guest), O (1.4 Å from the guest), Ir (2.8 Å from the guest). An atom of O (2.2 Å from the guest) lies off the sites, 1.76 Å from an atom of Ir."}, "B": {"energy, eV": 3.41, "form": "The guest is on a site of Ir, 0.48 Å from its centre. Empty or shared sites: Ir (3.5 Å from the guest), Ir (4.0 Å from the guest). An atom of Ir (3.0 Å from the guest) lies off the sites, 1.87 Å from an atom of O."}, "C": {"energy, eV": 2.38, "form": "The guest is on a site of Ir, 0.53 Å from its centre. Empty or shared sites: Ir (3.0 Å from the guest), Ir (4.2 Å from the guest). An atom of Ir (3.2 Å from the guest) lies off the sites, 1.86 Å from an atom of O."}, "D": {"energy, eV": 0.66, "form": "The guest is on a site of Ir, 0.3 Å from its centre. Empty site: Ir (4.2 Å from the guest)."}}, "hops": [{"from": "A", "to": "B", "in which": "an atom of Ir moves 2.26 Å and the guest moves 1.23 Å", "top, eV": 4.56}, {"from": "B", "to": "C", "in which": "the guest moves 3.04 Å, an atom of Ir moves 2.22 Å and an atom of O moves 1.06 Å", "top, eV": 4.63}, {"from": "C", "to": "D", "in which": "an atom of Ir moves 1.22 Å", "top, eV": 3.08}, {"from": "D", "to": "D", "in which": "the guest moves 4.0 Å", "top, eV": 1.96}, {"from": "D", "to": "C", "in which": "an atom of Ir moves 1.22 Å", "top, eV": 3.08}, {"from": "C", "to": "B", "in which": "the guest moves 3.04 Å, an atom of Ir moves 2.22 Å and an atom of O moves 1.06 Å", "top, eV": 4.63}, {"from": "B", "to": "A", "in which": "an atom of Ir moves 2.26 Å and the guest moves 1.23 Å", "top, eV": 4.56}]}, "notes_on_the_results": {"doubts": ["The final run for the lowest pair fell 0.09 eV into another electronic or magnetic state, and the atoms weren't relaxed again.", "With the final settings the lowest pair has forces of up to 0.73 eV/Å, so its energy may be a little high.", "The host's atoms are arranged otherwise in the lowest pair than round the lone vacancy. The other methods take r²SCAN's choice for each, which may itself make their binding energies differ."]}, "run_times": ["r²SCAN relaxation of the perfect supercell, in our DFT code (144 atoms): 59 s on 16 vCPUs (AMD EPYC).", "r²SCAN single points at the full cutoff, on the fine mesh with a search for lower electronic states, and on the coarse mesh, in our DFT code, 2 runs (143 to 144 atoms): 539 to 2,387 s each on 32 vCPUs (AMD EPYC).", "single points in PBEsol, RPBE, optB86b-vdW, in our DFT code, 2 runs (143 to 144 atoms): 159 to 240 s each on 8 vCPUs (AMD EPYC).", "relaxations of a reference crystal or molecule in each functional, in our DFT code, 8 runs (1 to 6 atoms): 8 to 46 s each on 8 vCPUs (AMD EPYC, Intel Xeon 6975P-C).", "a search for forms and paths with the learned potential PET-MAD-S 1.6, which only proposes structures (143 atoms): 5,274 s on 8 vCPUs (Intel Xeon).", "a stretch of the search for the lowest path, which is many r²SCAN relaxations and elastic bands, in our DFT code, 2 runs (143 atoms): 907 to 1,579 s each on one H100.", "a search for forms and paths with the learned potential PET-OMat-S 1.0, which only proposes structures (143 atoms): 6,022 s on 8 vCPUs (AMD EPYC).", "r²SCAN single points at the full cutoff, on the fine mesh with a search for lower electronic states, and on the coarse mesh, in our DFT code, 6 runs (143 to 144 atoms): 128 to 248 s each on one H100.", "single points in PBEsol, RPBE, optB86b-vdW, in our DFT code, 2 runs (143 to 144 atoms): 43 to 244 s each on one H100.", "a search for single sites' forms with the learned potential PET-MAD-S 1.6, which only proposes structures, 2 runs (143 to 144 atoms): 154 to 1,328 s each on 4 vCPUs (AMD EPYC).", "r²SCAN relaxations of one site, in our DFT code, 2 runs (143 to 144 atoms): 71 to 114 s each on 8 vCPUs (AMD EPYC, AMD EPYC 9755)."]}